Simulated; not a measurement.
{"formula": "Sr2Hf3O8", "space_group": "C2/m", "property": "point defect", "of": {"defect": "O vacancy", "site": ["O", "4i", 0.3969, 0, 0.5445]}, "method": {"name": "DD-RSH-CAM supercell at one k-point, with the atoms held where r²SCAN left them after a search in PBEsol, and corrected for its size", "program": "VASP 6.6.1, with our DFT code for the band gap and the permittivities, and pydefect 0.10.1 for the correction", "known_error": "Seven anion vacancies' levels were 0.2 eV from measured ones on average."}, "notes": ["VASP then ran DD-RSH-CAM on three of the defect's structures and on the perfect cell, with the atoms held. Those are the states that were stable in r²SCAN or might become so, and the hybrid hasn't tested any other charge. The valence-band top is the perfect cell's highest level, moved by r²SCAN's step from its k-point to the true top, and the gap of 7.6 eV is DD-RSH-CAM's by our DFT code. These values leave out spin–orbit coupling, which hardly changes the ground state's gap. DD-RSH-CAM's share of exact exchange falls from 100% at short range to 28% at long range, which is the inverse of the crystal's electronic permittivity, and is half way between at 0.3 Å. Where a band edge is made of d levels whose shell isn't full, DD-RSH-CAM's gap can be far too wide: by 1 to 3 eV in the monoxides from MnO to NiO (Liu et al., 2020, J. Phys.: Condens. Matter 32, 015502). In our tests it is 0.7 eV too wide in TiO₂, whose shell is empty, and in LiCoO₂, whose cobalt has no moment, it is 6.5 eV where HSE06 gives 4.2.", "The remaining notes are on the crystal's structure and ground state.", "The gap in r²SCAN is typically 20 to 30% too narrow, by our tests."], "caution": "Some of these results are doubtful; see the notes after them.", "values": {"host_band_gap_eV": 7.64, "stable_charges": [2, 1, 0], "further_charges_may_be_stable": true, "transition_levels": [{"charges": "+2/+1", "above_valence_band_eV": 4.58, "below_conduction_band_eV": 3.06}, {"charges": "+1/0", "above_valence_band_eV": 5.44, "below_conduction_band_eV": 2.2}]}, "structure": {"cell": {"a": 11.859, "b": 6.515, "c": 5.451, "beta": 110.71}, "sites": [["Sr", "4i", 0.2798, 0, 0.8409], ["Hf", "2a", 0, 0, 0], ["Hf", "4h", 0, 0.2629, 0.5], ["O", "4i", 0.0961, 0, 0.4071], ["O", "4i", 0.3969, 0, 0.5445], ["O", "8j", 0.1027, 0.2169, 0.8912]], "relaxed_in": "r²SCAN", "starting_structure": "a calculated one from the Alexandria database"}, "ground_state": {"method": "r²SCAN", "program": "our DFT code", "energy_above_hull_meV_per_atom": 69, "magnetic_order": "none"}, "notes_on_the_results": {"notes": ["Charges from +2 to 0 were calculated, in a supercell of 65 atoms whose images lie 9.9 Å apart. There, at one mean-value k-point, away from Γ, VASP relaxed eight defect structures with PBEsol, and then, with r²SCAN, the best at each charge that the defect held. A relaxation stops, often at its first step in the second functional, once it is predicted to gain under 4 meV more in the first or 8 meV in the second, and that gain is counted. One that runs out of steps may have up to 50 meV left. The size correction (after Kumagai and Oba) uses a static permittivity of 9.4 to 17.6 by axis. Of three sites it is on the one that is lowest at a charge of +2, by 0.01 and 0.26 eV in PBEsol. Its other charges were started only there, and on another site its levels may differ.", "As the Fermi level rises through the gap, the defect's charge goes from +2 to +1, then 0. (+2/+1) lies 4.58 eV above the valence-band top and 3.06 eV below the conduction-band bottom. (+1/0) lies 5.44 eV above the valence-band top and 2.20 eV below the conduction-band bottom. No negative state was found to be stable in the gap.", "Counting from the valence-band top, the study from r²SCAN's energies, in HSE06's gap of 6.0 eV, has (+2/+1) at 3.32 eV; (+1/0) at 4.29 eV. That puts (+2/+1) 2.64 eV and (+1/0) 1.66 eV below HSE06's conduction-band bottom.", "At a charge of +2, its 2 nearest Hf (at first 2.04 Å away) move about 0.3 Å outwards, and its nearest Sr (at first 2.47 Å away) moves about 0.3 Å outwards. At a charge of +1, with one unpaired electron and 63% of the atoms' spin on two Hf, its 2 nearest Hf (at first 2.04 Å away) move about 0.15 Å outwards, and its nearest Sr (at first 2.47 Å away) moves about 0.05 Å outwards. At a charge of 0, its 2 nearest Hf (at first 2.04 Å away) move about 0.1 Å outwards, and its nearest Sr (at first 2.47 Å away) moves about 0.05 Å inwards.", "No run was made at a negative charge, since the search stops where PBEsol shows no level of the defect's own for more electrons, so such a state isn't ruled out."]}, "run_times": {"this_property": ["Our DFT code, r²SCAN DFPT permittivity and Born charges with their ground state (13 atoms, 48 k-points, further k-points of its own for the field's response): 15 s on 16 vCPUs (AMD EPYC).", "Our DFT code, RPA@r²SCAN dielectric matrix at one q-point with its ground state (13 atoms, 4 k-points, 822 empty bands, 150 eV screening cutoff): 10 s on 16 vCPUs (AMD EPYC).", "Our DFT code, DD-RSH-CAM single point (13 atoms, 30 k-points): 28 s on 16 vCPUs (AMD EPYC).", "Our DFT code, DD-RSH-CAM's screened stand-in single point with band energies (13 atoms, 30 k-points, bands at 5 k-points): 79 s on 16 vCPUs (AMD EPYC).", "Our DFT code, r²SCAN single point (13 atoms, 48 k-points): 8 s on 4 vCPUs (Intel Xeon 6975P-C).", "Our DFT code, HSE06 single point with band energies (13 atoms, 30 k-points, bands at 5 k-points): 40 s on 16 vCPUs (AMD EPYC).", "Our DFT code, r²SCAN single point with band energies (13 atoms, 135 k-points, bands at 4 k-points): 20 s on 4 vCPUs (Intel Xeon 6975P-C).", "Our DFT code, r²SCAN DFPT Γ-point phonons, permittivity and Born charges with their ground state (13 atoms, 48 k-points, further k-points of its own for the field's response): 5 s on one H100 GPU.", "pydefect, finite-size charge corrections, 10 runs: 2 to 3 s each on 4 vCPUs, summing to 25 s.", "Its runs, timed or not, include those on the perfect crystal, and the semilocal search for the defect's structures."]}}